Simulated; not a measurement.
{"formula": "SnP3O9", "space_group": "P312", "property": "band gap", "method": {"name": "HSE06, without phonons or spin–orbit coupling, but for the values that name the coupling", "program": "dft"}, "notes": ["The change that spin–orbit coupling makes to the gap is from HSE06 made self-consistent with it.", "Coordinates of k are in the reciprocal axes of the conventional cell."], "caution": "The crystal's structure or ground state is in some doubt; see the notes after the results.", "structure": {"cell": {"a": 6.854, "c": 10.44}, "sites": [["Sn", "1a", 0, 0, 0], ["Sn", "1b", 0, 0, 0.5], ["P", "6l", 0.1238, 0.3957, 0.2786], ["O", "6l", 0.0542, 0.3056, 0.1485], ["O", "6l", 0.102, 0.4881, 0.6963], ["O", "6l", 0.2443, 0.0014, 0.39]], "relaxed_in": "r²SCAN", "starting_structure": "a calculated one from the Materials Project"}, "values": {"band_gap_eV": 4.65, "gap_type": "direct", "valence_top_at": "A", "conduction_bottom_at": "A", "least_direct_gap_eV": 4.65, "band_gap_with_spin_orbit_eV": 4.65, "least_direct_gap_with_spin_orbit_eV": 4.65}, "ground_state": {"method": "r²SCAN", "program": "dft", "energy_above_hull_meV_per_atom": 34, "band_gap_eV": 3.81, "band_gap_with_spin_orbit_eV": 3.8, "magnetic_order": "none"}, "notes_on_the_results": {"notes": ["The valence bands are as high at a point near k = (0.33, 0, 0.5), to within 0.01 eV.", "The remaining notes are on the crystal's structure and ground state.", "Learned potentials relaxed some other structures of this formula and put them higher, and DFT didn't calculate them, so one may still be lower."], "on_the_method": {"known_error": "In our tests on crystals other than halides to which it gave 4 to 6 eV, HSE06 missed 14 measured band gaps by 0.4 eV on average, nearly always too narrow, and 28 edges of absorption by as much, either way."}}, "run_times": {"this_property": ["HSE06 single point with band energies, 2 runs (26 atoms, bands at 2 k-points): 33 s (18 k-points) and 33 s (12 k-points) on 16 vCPUs (AMD EPYC).", "HSE06+SOC single point with band energies (26 atoms, 12 k-points, bands at 2 k-points): 2.3 min on 32 vCPUs (AMD EPYC).", "Together these used 90 vCPU-minutes."]}}